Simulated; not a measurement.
{"formula": "C5H9N2O8Tb", "space_group": "C222_1", "property": "relaxed structure and formation energy", "method": {"name": "r²SCAN+rVV10", "program": "our DFT code", "known_error": "On molecular and organic crystals with hydrogen in our tests, none with a Hubbard U, it put 14 formation energies 0.1 eV per atom below their measured enthalpies, and made volumes 5% too small, on average. Its competing phases and elements may have used one too. Put on one zero, their energies agreed within 0.13 meV per atom in nine of ten, but about one magnetic run in fifty ended in another state."}, "notes": ["The hull is built from a list of measured and predicted phases of these elements, in the same method. Most of those were relaxed by a learned potential and then loosely by DFT, which in a few left the potential's cell as it was.", "The formation energy leaves out zero-point energy, which matters with so much hydrogen, and in our tests those of compounds rich in N–H bonds lay 0.06 to 0.19 eV per atom below their measured enthalpies.", "An organic compound can lie far above the hull and still keep, since its bonds change only over high barriers.", "The groups are judged by their atoms' distances, and leave out bonds to metals.", "A label such as H1 counts that element's sites, in the structure's order.", "Another structure of this formula may hold other molecules, as an isomer does, and then isn't a form of the same compound.", "Tb is calculated as trivalent, with its 4f electrons held in the core, so their moment and levels are left out. Its PAW file is pslibrary's, regenerated with an added f projector that was set by agreement with VASP.", "Holding 4f in the core leaves false steps in formation energy from one lanthanide to the next. In our tests against measurement, and relative to La₂O₃, the sesquioxides in plain r²SCAN are bound too weakly by 0.4 eV for each Pr, 0.25 for Nd and 0.1 for Sm, and too strongly by up to 0.1 for Tb to Er and 0.2 for Tm. Gd's and Lu's, with 4f in the valence, are 0.15 and 0.2 too weak on that scale. The steps are smaller in alloys. The energy above the hull mostly cancels these steps. A frozen 4f shell overstates the lanthanides' contraction. In our r²SCAN tests against measured cells, insulators' volumes were typically 2% too large with Pr or Nd and 1 to 2% too small with Dy to Tm, against 0.5% too large with Y, La or Lu. Tb's filled 4f level can really lie above the anions' bands, and narrow the gap greatly. Tb₂O₃'s measured optical gap is 3.8 eV (quoted by Gillen et al., arXiv:1208.0503), while in our test HSE06 gave 5.1 with Tb's 4f shell frozen.", "The gap in r²SCAN+rVV10 is usually too narrow, unless a real 4f level lies inside it."], "structure": {"cell": {"a": 6.628, "b": 18.475, "c": 8.387}, "sites": [["N", "8c", 0.1399, 0.0603, 0.3333], ["H", "4a", 0.2571, 0, 0], ["H", "4b", 0, 0.1521, 0.25], ["H", "4b", 0, 0.8137, 0.25], ["H", "8c", 0.1583, 0.0055, 0.3276], ["H", "8c", 0.1915, 0.2104, 0.0482], ["H", "8c", 0.2365, 0.091, 0.3996], ["Tb", "4b", 0, 0.3568, 0.25], ["C", "4a", 0.4237, 0, 0], ["C", "4b", 0, 0.0932, 0.25], ["C", "4b", 0, 0.8733, 0.25], ["C", "8c", 0.2282, 0.2567, 0.97], ["O", "8c", 0.0142, 0.4495, 0.0692], ["O", "8c", 0.1649, 0.095, 0.7742], ["O", "8c", 0.1751, 0.3185, 0.0158], ["O", "8c", 0.1796, 0.2557, 0.3423]], "relaxed_in": "r²SCAN+rVV10", "before_relaxation": {"source": "a measured one from the Crystallography Open Database", "space_group": "C222_1", "cell": {"a": 6.699, "b": 18.518, "c": 8.493}, "sites": [["N", "8c", 0.136, 0.0628, 0.3319], ["H", "4a", 0.2873, 0, 0], ["H", "4b", 0, 0.1454, 0.25], ["H", "4b", 0, 0.8248, 0.25], ["H", "8c", 0.1403, 0.0164, 0.3344], ["H", "8c", 0.2141, 0.2187, 0.0415], ["H", "8c", 0.2221, 0.0877, 0.3837], ["Tb", "4b", 0, 0.3573, 0.25], ["C", "4a", 0.4261, 0, 0], ["C", "4b", 0, 0.0952, 0.25], ["C", "4b", 0, 0.875, 0.25], ["C", "8c", 0.2352, 0.257, 0.9727], ["O", "8c", 0.013, 0.4503, 0.069], ["O", "8c", 0.1634, 0.0942, 0.7706], ["O", "8c", 0.1761, 0.3171, 0.0166], ["O", "8c", 0.1808, 0.2575, 0.347]]}}, "values": {"formation_energy_eV_per_atom": -1.095, "energy_above_hull_meV_per_atom": 127, "band_gap_eV": 5.09, "gap_is_direct": false, "least_direct_gap_eV": 5.12, "density_g_per_cm3": 2.48, "volume_Å3_per_atom": 10.27, "magnetic_order_without_4f_moments": "none", "covalent_groups_of_non_metals_per_formula_unit": {"CH5N2": 1, "CHO2": 4}, "dimensions_of_bonding": 3, "is_polar": false, "nearest_neighbours_Å": {"N–H": 1.02, "H–C": 1.09, "C–O": 1.25, "Tb–O": 2.29}, "neighbours": {"N": "2 H at 1.02 Å (120° apart) and 1 C at 1.31 Å", "H1, H2, H3 and H5": "1 C at 1.09 to 1.11 Å", "H4 and H6": "1 N at 1.02 Å, facing 1 O at 2.02 to 2.04 Å (N–H···O 155 to 157°)", "Tb": "8 O at 2.29 to 2.40 Å [TbO₈ square antiprism]", "C1, C3 and C4": "1 H at 1.10 to 1.11 Å and 2 O at 1.25 to 1.26 Å (O–C–O 123 to 124°)", "C2": "1 H at 1.09 Å and 2 N at 1.31 Å (N–C–N 125°)", "O1, O2, O3 and O4": "1 C at 1.25 to 1.26 Å and 1 Tb at 2.29 to 2.40 Å"}, "lowest_mixture_of_other_formulas": [{"formula": "NH4HCO3", "space_group": "Pccn", "share_of_atoms": 0.4, "formation_energy_eV_per_atom": -0.965, "structure_is_from": "the Materials Project"}, {"formula": "Tb(CO3)(OH)", "space_group": "P2_12_12_1", "share_of_atoms": 0.28, "formation_energy_eV_per_atom": -2.409, "structure_is_by_analogy": true}, {"formula": "NH4CH2O2N", "space_group": "Ibam", "share_of_atoms": 0.22, "formation_energy_eV_per_atom": -0.731, "structure_is_from": "the Materials Project"}, {"formula": "C", "share_of_atoms": 0.1}], "energy_above_that_mixture_meV_per_atom": 127}, "measured": ["Measured at an unlisted temperature: a = 6.699 Å, b = 18.518 Å and c = 8.493 Å (Ma et al., Journal of Solid State Chemistry, 2013; COD 1562662). The relaxed volume is 2.5% smaller. In the measured cell, the relaxed fractional coordinates put every atom but H within 0.06 Å of its measured place, and every H within 0.25 Å. A measured place of H is often rough, above all where it was found with X-rays, which hardly see H and put it too near the atom that it is bonded to.", "Measured: volume 10.54 Å³/atom (296 K, diffraction)."], "notes_on_the_results": {"notes": ["DFT reaches this structure both by itself and after a learned potential has taken the relaxation's first steps. No distortion of lower symmetry was looked for, except any that an order of spins or orbitals brings, so the crystal may be unstable against one.", "The formation energy is relative to N₂ molecules, H₂ molecules, hcp Tb (taken without spin, though weak 5d moments would lower it by about 20 meV per atom), graphite and O₂ molecules.", "Another structure of this formula, a measured one (COD 4512647) in space group C2, lies 4 meV per atom above the crystal, which counts as a tie, and its volume is about 6% smaller.", "The relaxed crystal is itself among the listed phases, and the Materials Project or the COD lists a sample in its space group.", "No moments survive from a start with parallel spins.", "The band gap is indirect, from Γ to the zone-boundary point k = (0.5, 0.5, 0). The least direct gap lies at a point near k = (0.4, 0.5, 0). Here k is in the reciprocal axes of the conventional cell."]}, "run_times": {"relaxation_and_ground_state": ["The learned potential PET-OMat, first guess at the structure, which DFT may not use (50 atoms): 21 s on 4 vCPUs (AMD EPYC).", "Our DFT code, r²SCAN+rVV10 single point, 2 runs (50 atoms, 24 k-points, spin-polarised): 18 to 22 s each on 16 vCPUs (AMD EPYC).", "Our DFT code, r²SCAN+rVV10 relaxation, 4 runs (50 atoms): from 21 s (72 k-points, 2 steps) to 70 s (24 k-points, 10 steps) on 16 vCPUs (AMD EPYC), summing to 2.4 min.", "Our DFT code, r²SCAN+rVV10 single point with band energies, 3 runs (50 atoms, 24 k-points): from 14 s (bands at 7 k-points) to 28 s (bands at 49 k-points) on 16 vCPUs (AMD EPYC), summing to 66 s.", "Together these used 69 vCPU-minutes."]}}